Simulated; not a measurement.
{"formula": "Y3Au4Ga7", "space_group": "C2/m", "property": "Bader charges", "method": {"name": "r²SCAN, with Bader's analysis of the density", "program": "our DFT code", "known_error": "In our tests on over 100 crystals, our DFT code's and VASP's mean charges of an element differed by 0.01 e in the median, and by about 0.3 e at most, in perchlorates, where our DFT code's match a calculation with all the electrons."}, "notes": ["Sites are numbered by element in the order of the structure's list, and are given only where an element's atoms differ by 0.05 e or more.", "A Bader charge is not an oxidation state: in a salt it's usually smaller, and in an alloy it also counts how the atoms share the space.", "Our own script averages the atoms' charges, and gives any maximum of the density on a bond between two like atoms of a non-metal or metalloid to those atoms.", "Electrons between the atoms, as in an electride, count as an atom's unless the density has a maximum there.", "The values leave out spin–orbit coupling."], "values": {"mean_charges_e": {"Y": 1.73, "Au": -1.37, "Ga": 0.04}, "charges_of_unlike_sites_e": {"Y1": 1.81, "Y2": 1.7, "Au1": -1.26, "Au2": -1.48, "Ga1": -0.16, "Ga2": 0.02, "Ga3": 0.15, "Ga4": 0.04}, "mean_basin_volumes_Å3": {"Y": 15.7, "Au": 25.3, "Ga": 16.9}}, "structure": {"cell": {"a": 16.057, "b": 4.305, "c": 9.695, "beta": 127.28}, "sites": [["Y", "2a", 0, 0, 0], ["Y", "4i", 0.3129, 0, 0.3102], ["Au", "4i", 0.1364, 0, 0.4085], ["Au", "4i", 0.3483, 0, 0.9789], ["Ga", "2c", 0, 0, 0.5], ["Ga", "4i", 0.1502, 0, 0.8715], ["Ga", "4i", 0.3295, 0, 0.7004], ["Ga", "4i", 0.4945, 0, 0.701]], "relaxed_in": "r²SCAN", "starting_structure": "a calculated one from the Alexandria database"}, "ground_state": {"method": "r²SCAN", "program": "our DFT code", "energy_above_hull_meV_per_atom": 2, "magnetic_order": "none"}, "run_times": {"this_property": ["Our DFT code, r²SCAN single point with Bader charges (14 atoms, 324 k-points): 26 s on 16 vCPUs (AMD EPYC)."]}}